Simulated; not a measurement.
{"formula": "Mg4NiZn", "space_group": "I4/mcm", "property": "optical response and colour of a metal", "method": {"name": "r²SCAN", "program": "dft", "known_error": "In our tests on 21 metals, its reflectance near 633 nm missed the measured one by 4 percentage points in the median, but by 19 to 28 in copper, TiN and AuAl₂, and in an earlier test by 38 in VN."}, "notes": ["The spectrum is that of independent particles, without local fields or spin–orbit coupling. The free electrons' damping isn't calculated, but taken as 0.1 eV. The transitions between bands are smeared by 0.1 eV, and their lifetimes, which would smooth peaks and dips, are left out.", "A reflectance is a flat surface's at normal incidence, and the colour is that of its mirror reflection in daylight. They and ε are means over polarisations. The film is free-standing and has that mean ε, and the sunlight is AM1.5G. The sphere is far smaller than the wavelength, and a value for a range is a mean over photon energy.", "The lowest plasmon is taken as the first energy at which ε₁ rises through zero with an ε₂ under 2, or under 5 if that zero is sharp. The strongest peak of energy loss can lie far higher. Over 8 eV ε₁ often grazes zero, so the plasmon can be many eV wide, and another zero could have counted. Its energy hasn't been tested against measurement."], "structure": {"cell": {"a": 6.376, "c": 10.865}, "sites": [["Mg", "16l", 0.1727, 0.6727, 0.1371], ["Ni", "4a", 0, 0, 0.25], ["Zn", "4c", 0, 0, 0]], "relaxed_in": "r²SCAN", "starting_structure": "a calculated one from the Alexandria database"}, "values": {"unscreened_plasma_energy_of_free_electrons_eV": 6.24, "least_unscreened_plasma_energy_over_polarisations_eV": 5.52, "polarisation_of_plasmon_and_onset": "across c", "lowest_plasmon_eV": 11.73, "interband_onset_eV": null, "reflectance_percent": {"450 nm": 74, "550 nm": 72, "633 nm": 72, "650 nm": 74}, "permittivity_at_633_nm": {"ε1": -14, "ε2": 18}, "interband_ε2": {"0.5 eV": 36, "0.75 eV": 47, "1 eV": 59, "1.25 eV": 36, "1.5 eV": 26, "2 eV": 18, "3 eV": 7.9, "5 eV": 2.1}, "plasmonic_quality_−ε1/ε2_at_633_nm": 0.79, "colour_CIELAB": {"L*": 88, "a*": 0, "b*": -1, "C*": 1}, "sunlight_absorbed_by_an_opaque_piece_percent": 24, "daylight_through_a_10_nm_film_percent": 20, "width_of_hyperbolic_range_eV": 0.0, "absorption_of_a_small_sphere_in_water_um2_per_um3": {"400 to 700 nm": 13, "700 to 1350 nm": 2.7}, "mean_interband_ε2_from_800_to_2500_nm": 43}, "ground_state": {"method": "r²SCAN", "program": "dft", "energy_above_hull_meV_per_atom": 69, "magnetic_order": "none"}, "notes_on_the_results": {"notes": ["The free electrons' plasma energy is 6.24 eV (6.6 across c and 5.5 along c). The plasmon is given for light polarised across c, where the crystal conducts best. With the transitions between bands, the lowest plasmon lies at 11.73 eV, where that polarisation's ε₁ rises through zero and ε₂, with the free electrons' part, is 0.49.", "Up to 8 eV, the mean ε₂ of the transitions between bands has a local peak of 59 at 1.0 eV. For light polarised across c, the ε₂ of the transitions between bands is already over 1 at 0.3 eV, the lowest energy that is looked at, so no onset is given. A clear window, in which it stays under 1 just above the plasmon, is looked for only where the plasmon lies under 5 eV.", "At 633 nm, depending on the polarisation, it reflects 75% across c and 67% along c, a contrast of 8 points.", "The absorption of a small sphere of it in water has no strong, clear peak between 0.5 and 5 eV, but rises to 228 μm² per μm³ by 5 eV. The sphere's plasmon needs ε₁ near −3.5 and a small ε₂.", "From 0.77 eV to 0.97 eV, ε₁ is negative for one polarisation and positive for another. But to count as hyperbolic it has to be larger in size than ε₂ in both, and no such range is 0.05 eV wide. Within that stretch it comes nearest at 0.85 eV, where ε is −52 + 56i across c and 15 + 51i along c."]}, "run_times": {"this_property": ["r²SCAN single point with independent-particle optics (12 atoms, 256 k-points, 148 bands, k·p interpolation between the k-points): 2.0 min on 4 vCPUs (AMD EPYC)."]}}